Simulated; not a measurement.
{"material": "amorphous SiO₂/largely crystalline HfO₂ with an oxide layer of 50% Ra and 50% Yb", "family": "dipole layers between amorphous silica and largely crystalline hafnia", "design": {"dopant": "Yb", "codopant": "Ra", "share": 50}, "added_cations_1e14_per_cm2": {"Ra": 3.63, "Yb": 3.63}, "method": "Learned potentials made this structure. NEP89 quenched the two films, and PET-MAD relaxed them, and then, with every mass set to 25 u, melted the middle of the stack at 5000 K, held it at 3200 K for 4.5 ps, cooled it to 1400 K in 9 ps and then to 100 K, and relaxed it. r²SCAN in VASP at 420 eV (PAW, Γ point, dipole correction) then relaxed it for up to 12 steps, towards 0.12 eV/Å. Atoms tagged 0 stayed where the potentials put them, and those tagged 2 moved as one body. A threshold shift is the vacuum step of a blank, which is the same stack with a layer of HfO₂, less this stack's. The learned potential is poor for open 4f shells, so it melted Lu in place of Yb, and only the DFT relaxation tells the two apart. There Yb is trivalent, with its 4f electrons held in the core, so their levels are left out of the gap. Our DFT code has no PAW file of Eu, Gd or Yb with 4f in the core, so VASP calculated these cells. The undoped ones are our DFT code's.", "check_against_measurements": "This method missed its check: for six elements, differences between mean shifts were 0.32 V off, where 0.25 was allowed and predicting no change gives 0.44. That supports a large change's direction, and not its size. The other quantities are unchecked. No measured shift was compared for Ra. No measured shift was compared for Yb.", "limits": "There is no silicon channel, gate metal or fixed charge, and the layer was put at the interface by hand. The potentials have no explicit long-range electrostatics. PET-MAD's energies favour large dipoles more than r²SCAN's do, so it probably exaggerates differences between layers. The slab's free faces can set its gap. The melt's height is fixed by an assumed volume for each oxide, which the added thickness mostly repeats.", "note": "This is one small glass. Its step scatters from glass to glass by 0.6 to 1.2 V, depending on the layer, so only the mean of many is a prediction. A state's shares are of its weight inside VASP's PAW spheres, and another division would give other shares.", "zero_of_the_shifts": "The blank only adds HfO₂ to HfO₂, which should shift nothing, yet its vacuum step lies 0.26 ± 0.05 V from that of the stack with no layer, for an unknown cause. So the zero of these shifts is unsure by about that much, and those from the blank were mostly more negative than the measured ones.", "threshold_shift_of_all_cells_V": {"mean": -0.791, "standard_error": 0.085, "cells": 128, "mean_from_the_stack_with_no_layer": -0.526}, "r2SCAN": {"vacuum_step_hafnia_less_silica_eV": -0.746, "slab_gap_eV": 4.348, "highest_filled_state_shares": {"O": 0.94, "Si": 0.0, "Hf": 0.06, "Ra": 0.0, "Yb": 0.0}, "lowest_empty_state_shares": {"O": 0.13, "Si": 0.0, "Hf": 0.84, "Ra": 0.0, "Yb": 0.02}, "threshold_shift_V": -0.521, "largest_force_left_eV_per_angstrom": 0.064, "dopants": {"Ra": {"effective_coordination_number": 7.78, "oxygen_bond_angstrom": 2.89, "share_of_its_oxygens_on_Si": 0.42, "share_of_its_oxygens_on_Hf": 0.67}, "Yb": {"effective_coordination_number": 5.06, "oxygen_bond_angstrom": 2.201, "share_of_its_oxygens_on_Si": 0.57, "share_of_its_oxygens_on_Hf": 0.62}}, "Si_O_Si_bridges": 40, "oxygens_on_one_Si": 16, "O_O_bonds": 0}, "structure_from_the_learned_potentials": {"cell_angstrom": [10.5, 10.5, 30.0], "elements": "O O Si O O O O O O Si Si O Si Si Si O O O Si O O O Si O O O Si Si O O Si O O O Si O Si O O Si O O O O O Si O Si O Si Si O O Si Si Si O O O O O Si O O O O Si Si O O O O Hf O O Hf Hf O O Hf O O O Hf O O O O O O O O O Hf O O O Hf Hf O O Hf O Hf O O Hf O Hf O Hf O O O Hf O Hf Hf O O O O O Hf Hf O Hf Hf Hf Hf O O O O O O Hf O O O O Hf O O O O Ra O O O Ra Yb O Ra O Yb O O Yb O Ra Yb", "tags": "011110111000001011111011111000010110111000100010011000110110111011010101211221211111222112112222112221111222212121111222221121121111112211222222111111111111111111", "positions_angstrom": [[4.499, 5.243, 8.304], [2.14, 2.82, 9.846], [2.134, 2.747, 15.776], [6.482, 6.791, 12.947], [1.788, 8.824, 11.638], [5.368, 9.921, 8.134], [4.404, 4.849, 18.344], [8.746, 10.487, 10.559], [8.137, 5.474, 11.321], [0.792, 3.009, 8.955], [7.914, 2.068, 6.68], [8.447, 5.785, 8.814], [2.76, 0.124, 5.94], [0.438, 2.083, 6.17], [7.659, 6.411, 10.096], [2.792, 8.955, 5.527], [1.673, 4.07, 12.204], [8.169, 7.922, 10.405], [7.351, 5.313, 12.73], [5.998, 6.337, 10.076], [0.416, 0.709, 11.798], [0.823, 3.657, 5.785], [3.193, 8.366, 10.974], [6.052, 1.255, 10.107], [6.436, 9.299, 11.727], [8.541, 2.077, 12.079], [1.3, 10.094, 12.576], [3.788, 9.513, 8.328], [1.086, 4.467, 8.236], [6.609, 2.054, 5.675], [2.963, 7.455, 6.357], [2.675, 0.316, 13.098], [4.731, 3.863, 6.05], [2.734, 4.073, 16.561], [4.464, 5.794, 9.802], [4.02, 1.155, 5.522], [2.747, 3.485, 11.166], [4.087, 10.494, 15.748], [4.22, 8.11, 12.234], [8.201, 5.135, 7.357], [9.337, 1.757, 5.927], [6.716, 5.608, 6.788], [6.235, 4.16, 12.68], [8.079, 3.522, 7.384], [2.84, 0.066, 7.559], [6.01, 0.874, 8.55], [4.543, 5.837, 15.805], [5.057, 2.26, 6.208], [9.622, 5.495, 6.586], [9.568, 1.352, 11.08], [3.684, 1.529, 13.337], [3.342, 8.028, 7.834], [1.396, 0.926, 5.48], [5.08, 5.308, 6.775], [4.388, 8.907, 15.495], [3.642, 5.4, 17.007], [7.493, 1.018, 7.871], [2.885, 8.343, 15.259], [3.948, 4.559, 10.734], [1.676, 6.366, 6.374], [3.348, 6.923, 10.228], [5.75, 8.267, 12.762], [10.081, 2.48, 9.964], [4.261, 6.503, 5.977], [3.566, 9.529, 9.937], [5.535, 8.73, 14.309], [0.707, 5.04, 6.724], [8.071, 9.245, 11.366], [0.707, 1.94, 7.752], [9.366, 9.969, 20.963], [5.08, 1.998, 7.821], [5.257, 1.245, 13.574], [9.328, 4.64, 22.981], [9.793, 1.928, 20.203], [6.092, 3.179, 16.731], [4.077, 2.053, 24.087], [7.576, 2.054, 24.089], [5.967, 0.638, 17.529], [5.826, 6.002, 24.462], [0.466, 6.102, 17.684], [9.856, 10.496, 16.172], [4.51, 2.376, 19.456], [7.567, 8.974, 16.621], [8.586, 9.759, 14.839], [0.572, 8.776, 22.705], [9.329, 3.197, 24.511], [4.076, 8.775, 22.702], [8.102, 9.986, 18.813], [5.029, 8.287, 16.845], [4.08, 6.054, 22.503], [6.445, 7.576, 19.453], [0.511, 10.124, 18.549], [7.571, 8.774, 22.704], [9.321, 9.888, 22.988], [7.574, 6.055, 22.503], [9.322, 0.754, 24.461], [9.41, 7.101, 18.492], [9.501, 8.983, 17.59], [5.824, 9.892, 22.991], [7.581, 3.525, 22.695], [2.325, 3.195, 24.505], [0.614, 0.331, 20.382], [9.387, 7.976, 15.419], [6.07, 3.602, 18.787], [9.28, 4.853, 20.83], [0.577, 6.056, 22.502], [5.829, 4.642, 22.98], [5.825, 0.757, 24.468], [0.573, 7.299, 24.091], [0.528, 4.178, 18.511], [4.075, 7.3, 24.091], [3.328, 2.438, 14.675], [9.32, 8.443, 24.516], [6.081, 4.813, 20.644], [0.289, 3.666, 20.445], [2.375, 9.885, 20.917], [7.568, 6.038, 20.143], [0.575, 2.052, 24.085], [2.324, 6.0, 24.458], [4.079, 3.524, 22.693], [2.325, 0.753, 24.458], [0.572, 0.805, 22.502], [5.877, 10.369, 20.622], [7.823, 0.712, 20.386], [7.571, 7.299, 24.092], [7.453, 0.938, 15.102], [0.854, 7.781, 14.948], [2.324, 9.887, 22.986], [5.685, 1.445, 15.798], [6.197, 9.313, 18.184], [2.507, 6.3, 17.747], [7.398, 2.284, 19.33], [1.989, 1.822, 20.043], [2.155, 4.489, 20.693], [4.082, 0.805, 22.504], [2.324, 8.443, 24.514], [3.957, 0.645, 20.29], [8.612, 9.197, 12.884], [7.572, 0.805, 22.505], [0.577, 3.525, 22.691], [5.822, 8.446, 24.52], [2.328, 4.639, 22.98], [9.325, 6.002, 24.46], [5.827, 3.199, 24.506], [7.54, 4.992, 18.452], [1.255, 6.389, 13.652], [3.664, 7.149, 20.166], [0.745, 3.052, 15.058], [0.57, 9.486, 13.88], [0.072, 5.67, 15.881], [9.133, 2.378, 17.029], [2.296, 10.018, 17.219], [8.483, 5.1, 13.858], [3.765, 5.535, 13.433], [0.919, 8.15, 17.031], [6.441, 2.131, 11.937], [2.105, 1.702, 17.013], [3.727, 2.45, 11.995], [2.746, 3.364, 18.81], [3.83, 9.877, 18.735], [7.205, 6.229, 16.092], [0.12, 4.647, 13.758]]}, "structure_after_r2SCAN": {"cell_angstrom": [10.5, 10.5, 30.0], "elements": "O O Si O O O O O O Si Si O Si Si Si O O O Si O O O Si O O O Si Si O O Si O O O Si O Si O O Si O O O O O Si O Si O Si Si O O Si Si Si O O O O O Si O O O O Si Si O O O O Hf O O Hf Hf O O Hf O O O Hf O O O O O O O O O Hf O O O Hf Hf O O Hf O Hf O O Hf O Hf O Hf O O O Hf O Hf Hf O O O O O Hf Hf O Hf Hf Hf Hf O O O O O O Hf O O O O Hf O O O O Ra O O O Ra Yb O Ra O Yb O O Yb O Ra Yb", "tags": "011110111000001011111011111000010110111000100010011000110110111011010101211221211111222112112222112221111222212121111222221121121111112211222222111111111111111111", "positions_angstrom": [[4.499, 5.243, 8.304], [2.165, 2.825, 9.832], [2.404, 2.78, 15.797], [6.649, 6.755, 12.936], [1.922, 8.804, 11.685], [5.368, 9.921, 8.134], [4.853, 4.853, 18.26], [8.916, 10.444, 10.563], [8.23, 5.428, 11.286], [0.792, 3.009, 8.955], [7.914, 2.068, 6.68], [8.447, 5.785, 8.814], [2.76, 0.124, 5.94], [0.438, 2.083, 6.17], [7.71, 6.4, 10.111], [2.792, 8.955, 5.527], [1.814, 4.022, 12.233], [8.262, 7.893, 10.4], [7.547, 5.304, 12.748], [6.051, 6.313, 10.085], [0.571, 0.702, 11.82], [0.823, 3.657, 5.785], [3.321, 8.34, 11.015], [6.105, 1.248, 10.1], [6.633, 9.305, 11.768], [8.667, 2.011, 12.106], [1.467, 10.092, 12.599], [3.788, 9.513, 8.328], [1.086, 4.467, 8.236], [6.609, 2.054, 5.675], [2.963, 7.455, 6.357], [2.859, 0.286, 13.108], [4.731, 3.863, 6.05], [3.113, 4.088, 16.522], [4.519, 5.769, 9.815], [4.02, 1.155, 5.522], [2.844, 3.432, 11.154], [4.45, 10.532, 15.777], [4.408, 8.103, 12.223], [8.201, 5.135, 7.357], [9.337, 1.757, 5.927], [6.716, 5.608, 6.788], [6.463, 4.115, 12.755], [8.079, 3.522, 7.384], [2.84, 0.066, 7.559], [6.01, 0.874, 8.55], [4.87, 5.926, 15.756], [5.057, 2.26, 6.208], [9.622, 5.495, 6.586], [9.702, 1.309, 11.105], [3.866, 1.511, 13.327], [3.342, 8.028, 7.834], [1.396, 0.926, 5.48], [5.08, 5.308, 6.775], [4.709, 8.931, 15.526], [4.024, 5.419, 16.968], [7.493, 1.018, 7.871], [3.182, 8.411, 15.303], [4.046, 4.505, 10.718], [1.676, 6.366, 6.374], [3.421, 6.894, 10.268], [5.936, 8.244, 12.77], [10.126, 2.458, 9.979], [4.261, 6.503, 5.977], [3.615, 9.502, 9.94], [5.788, 8.724, 14.306], [0.707, 5.04, 6.724], [8.251, 9.204, 11.386], [0.707, 1.94, 7.752], [9.82, 9.98, 20.933], [5.08, 1.998, 7.821], [5.449, 1.258, 13.568], [9.792, 4.656, 22.93], [10.21, 1.924, 20.169], [6.5, 3.158, 16.684], [4.54, 2.069, 24.035], [8.04, 2.07, 24.037], [6.401, 0.638, 17.497], [6.289, 6.018, 24.41], [0.865, 6.117, 17.708], [10.258, 10.464, 16.205], [4.933, 2.39, 19.411], [7.955, 8.996, 16.616], [9.028, 9.754, 14.816], [1.036, 8.792, 22.654], [9.793, 3.214, 24.459], [4.54, 8.792, 22.651], [8.521, 10.015, 18.789], [5.392, 8.318, 16.862], [4.544, 6.07, 22.452], [6.953, 7.57, 19.357], [0.909, 10.107, 18.553], [8.034, 8.79, 22.652], [9.785, 9.904, 22.937], [8.038, 6.072, 22.452], [9.786, 0.77, 24.41], [9.798, 7.085, 18.535], [9.878, 8.984, 17.592], [6.288, 9.908, 22.94], [8.045, 3.541, 22.644], [2.789, 3.211, 24.453], [1.058, 0.346, 20.353], [9.739, 7.97, 15.452], [6.499, 3.606, 18.737], [9.747, 4.84, 20.8], [1.041, 6.072, 22.45], [6.293, 4.658, 22.928], [6.289, 0.773, 24.416], [1.037, 7.315, 24.04], [0.949, 4.194, 18.502], [4.539, 7.316, 24.04], [3.479, 2.464, 14.599], [9.784, 8.46, 24.464], [6.54, 4.858, 20.574], [0.744, 3.64, 20.412], [2.82, 9.931, 20.89], [8.078, 6.026, 20.037], [1.039, 2.068, 24.034], [2.788, 6.016, 24.406], [4.543, 3.54, 22.642], [2.788, 0.769, 24.407], [1.036, 0.821, 22.451], [6.313, 10.384, 20.596], [8.269, 0.719, 20.353], [8.035, 7.316, 24.041], [7.824, 0.871, 15.038], [1.194, 7.771, 14.979], [2.788, 9.903, 22.935], [6.107, 1.421, 15.78], [6.615, 9.322, 18.153], [2.899, 6.275, 17.781], [7.786, 2.283, 19.332], [2.392, 1.855, 20.001], [2.607, 4.48, 20.666], [4.546, 0.821, 22.453], [2.788, 8.459, 24.463], [4.404, 0.663, 20.25], [8.856, 9.102, 12.871], [8.036, 0.822, 22.454], [1.041, 3.541, 22.64], [6.286, 8.462, 24.469], [2.792, 4.655, 22.928], [9.789, 6.018, 24.408], [6.291, 3.216, 24.455], [8.0, 4.944, 18.393], [1.545, 6.427, 13.636], [4.289, 7.099, 20.073], [0.982, 3.115, 15.151], [0.741, 9.501, 13.922], [0.49, 5.733, 15.888], [9.53, 2.318, 17.121], [2.648, 10.036, 17.228], [8.736, 5.169, 13.825], [4.019, 5.411, 13.417], [1.275, 8.13, 17.057], [6.584, 2.11, 11.927], [2.425, 1.722, 17.019], [3.856, 2.393, 11.95], [3.184, 3.41, 18.8], [4.245, 9.921, 18.708], [7.545, 6.303, 16.118], [0.376, 4.709, 13.82]]}, "run_times": ["melt and quench of 2 cells with the learned potential PET-MAD, 64 runs (162 atoms): 2,057 to 6,083 s each on 4 vCPUs (AMD EPYC, Intel Xeon).", "r²SCAN relaxation in VASP, 128 runs (162 atoms): 1,213 to 7,098 s each on 16 vCPUs (AMD EPYC, Intel Xeon).", "HSE06 single point in VASP, 4 runs (162 atoms): 1,849 to 2,240 s each on 16 vCPUs (AMD EPYC, Intel Xeon)."]}